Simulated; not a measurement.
{"material": "amorphous SiO₂/largely crystalline HfO₂ with an oxide layer of 50% Sr and 50% Y", "family": "dipole layers between amorphous silica and largely crystalline hafnia", "design": {"dopant": "Sr", "codopant": "Y", "share": 50}, "added_cations_1e14_per_cm2": {"Sr": 3.63, "Y": 3.63}, "method": "Learned potentials made this structure. NEP89 quenched the two films, and PET-MAD relaxed them, and then, with every mass set to 25 u, melted the middle of the stack at 5000 K, held it at 3200 K for 4.5 ps, cooled it to 1400 K in 9 ps and then to 100 K, and relaxed it. r²SCAN at 500 eV (PAW, Γ point, dipole correction) then relaxed it for up to 12 steps, towards 0.12 eV/Å. Atoms tagged 0 stayed where the potentials put them, and those tagged 2 moved as one body. The undoped stacks' and crystalline oxides' values were calculated beforehand in the DFT code, with the same PAW files. A threshold shift is the vacuum step of a blank, which is the same stack with a layer of HfO₂, less this stack's.", "check_against_measurements": "This method missed its check: for six elements, differences between mean shifts were 0.32 V off, where 0.25 was allowed and predicting no change gives 0.44. That supports a large change's direction, and not its size. The other quantities are unchecked. Measured with Sr alone, in other stacks: the most negative of five caps of unknown dose (Kirsch et al., Applied Physics Letters, 2008), whose shifts were 0.25 to 0.6 V in size (Sivasubramani et al., VLSI Symposium 2007). Measured with Y alone, in other stacks: −0.14 V for 0.1 nm of its oxide, and −0.22 V for 0.7 nm (Zheng et al., IEEE Transactions on Electron Devices, 2022).", "limits": "There is no silicon channel, gate metal or fixed charge, and the layer was put at the interface by hand. The potentials have no explicit long-range electrostatics. PET-MAD's energies favour large dipoles more than r²SCAN's do, so it probably exaggerates differences between layers. The slab's free faces can set its gap. The melt's height is fixed by an assumed volume for each oxide, which the added thickness mostly repeats.", "note": "This is one small glass. Its step scatters from glass to glass by 0.6 to 1.2 V, depending on the layer, so only the mean of many is a prediction. A state's shares are as the DFT code divides it among the atoms, and another division would give other shares.", "zero_of_the_shifts": "The blank only adds HfO₂ to HfO₂, which should shift nothing, yet its vacuum step lies 0.26 ± 0.05 V from that of the stack with no layer, for an unknown cause. So the zero of these shifts is unsure by about that much, and those from the blank were mostly more negative than the measured ones.", "threshold_shift_of_all_cells_V": {"mean": -0.611, "standard_error": 0.078, "cells": 128, "mean_from_the_stack_with_no_layer": -0.346}, "r2SCAN": {"vacuum_step_hafnia_less_silica_eV": -1.09, "slab_gap_eV": 4.077, "highest_filled_state_shares": {"Si": 0.04, "O": 0.94, "Hf": 0.0, "Sr": 0.01, "Y": 0.0}, "lowest_empty_state_shares": {"Si": 0.0, "O": 0.38, "Hf": 0.62, "Sr": 0.0, "Y": 0.0}, "threshold_shift_V": -0.932, "largest_force_left_eV_per_angstrom": 0.285, "dopants": {"Sr": {"effective_coordination_number": 5.1, "oxygen_bond_angstrom": 2.538, "share_of_its_oxygens_on_Si": 0.75, "share_of_its_oxygens_on_Hf": 0.35}, "Y": {"effective_coordination_number": 5.51, "oxygen_bond_angstrom": 2.293, "share_of_its_oxygens_on_Si": 0.48, "share_of_its_oxygens_on_Hf": 0.57}}, "Si_O_Si_bridges": 38, "oxygens_on_one_Si": 20, "O_O_bonds": 0}, "structure_from_the_learned_potentials": {"cell_angstrom": [10.5, 10.5, 29.0], "elements": "Si O O Si O O Si O O O O O O O O O O O Si Si O Si O O O O Si Si O O Si O O Si Si O Si O Si Si O O O O Si Si O O O O O O O Si Si O O O Si Si Si O O Si O O O Si O O O Si O Hf Hf O Hf O O O Hf O O Hf O O O O O O Hf Hf Hf O O O O Hf O Hf Hf O O Hf Hf O O Hf O Hf Hf O Hf O Hf O Hf O O O O O Hf O O Hf O O O Hf O O O O O O O O O O O Hf O Hf O O O Sr O Y O O O Sr Y O Y Sr Y O Sr O", "tags": "110110010111001001101111011001000100010100000111100100100011011010001010111222122112212221121211222211121221122221121111221122121121211221221112111111111111111111", "positions_angstrom": [[7.902, 8.579, 16.246], [3.439, 6.534, 9.836], [6.627, 9.704, 5.335], [1.946, 1.027, 16.086], [7.887, 6.919, 12.208], [6.718, 4.893, 7.528], [4.509, 2.993, 8.242], [5.9, 2.874, 9.071], [7.6, 8.615, 7.626], [2.343, 0.071, 12.518], [5.776, 8.762, 11.817], [6.888, 10.108, 9.819], [5.556, 5.339, 5.191], [1.045, 4.351, 5.852], [4.277, 9.9, 9.852], [8.348, 3.036, 8.192], [1.243, 9.675, 5.466], [7.604, 4.568, 10.127], [3.744, 5.956, 11.37], [0.204, 8.68, 6.242], [5.626, 0.962, 11.643], [8.162, 5.711, 16.716], [7.657, 9.358, 17.669], [1.161, 9.572, 10.317], [4.457, 6.346, 7.311], [5.141, 0.68, 17.265], [5.578, 10.097, 10.853], [7.862, 9.688, 6.411], [9.864, 2.401, 6.155], [3.332, 4.478, 11.68], [4.021, 10.445, 8.351], [7.293, 3.114, 5.743], [2.915, 6.08, 5.218], [0.473, 2.303, 9.56], [3.371, 5.82, 8.374], [4.822, 3.277, 6.662], [7.117, 3.914, 8.772], [9.147, 8.988, 9.792], [1.555, 5.878, 6.108], [6.513, 7.28, 11.445], [3.652, 4.265, 8.791], [3.831, 10.454, 5.231], [1.917, 5.953, 7.689], [3.85, 1.557, 8.441], [6.113, 4.17, 6.19], [1.144, 0.284, 11.465], [6.909, 7.484, 9.858], [2.952, 6.958, 12.478], [0.408, 1.078, 15.538], [1.891, 1.73, 6.084], [5.171, 9.845, 7.37], [10.038, 3.215, 10.464], [8.015, 0.734, 6.9], [0.844, 2.901, 6.588], [1.707, 6.388, 13.518], [9.223, 9.119, 5.733], [2.683, 10.059, 7.516], [0.941, 3.118, 8.202], [10.493, 9.728, 9.214], [7.629, 8.766, 9.228], [2.395, 0.167, 6.029], [1.605, 1.664, 10.602], [2.392, 5.546, 14.734], [8.362, 2.306, 6.721], [10.214, 0.863, 9.052], [4.749, 7.971, 5.312], [0.517, 7.113, 5.85], [4.431, 6.442, 5.697], [8.534, 4.734, 15.508], [0.293, 8.938, 7.849], [10.144, 0.286, 12.04], [5.069, 9.499, 5.77], [5.639, 3.359, 14.495], [8.464, 2.175, 19.7], [9.348, 0.618, 16.594], [3.624, 9.095, 21.989], [4.742, 7.346, 22.278], [6.107, 0.343, 23.75], [3.999, 7.243, 20.32], [3.623, 5.6, 21.99], [4.739, 0.345, 22.275], [9.999, 7.473, 20.139], [4.266, 5.765, 18.169], [7.405, 9.089, 23.379], [3.624, 2.097, 21.988], [10.332, 9.665, 17.7], [8.875, 5.592, 21.99], [6.151, 2.089, 21.792], [8.549, 0.339, 23.801], [4.784, 4.192, 20.121], [10.208, 5.577, 19.518], [2.157, 9.093, 23.383], [3.078, 5.348, 19.708], [3.3, 3.847, 23.802], [1.292, 7.915, 14.092], [5.343, 6.206, 11.668], [8.549, 3.838, 23.8], [4.739, 3.848, 22.276], [8.554, 7.341, 23.807], [7.402, 2.088, 23.376], [6.546, 9.246, 19.407], [1.369, 5.692, 18.601], [7.086, 3.541, 19.182], [2.154, 2.096, 23.378], [4.859, 9.276, 16.332], [0.858, 3.846, 23.752], [8.876, 9.089, 21.989], [3.431, 9.107, 19.759], [2.93, 1.969, 15.148], [9.993, 7.341, 22.281], [9.989, 3.84, 22.276], [0.905, 9.084, 21.799], [7.404, 5.59, 23.379], [9.954, 0.558, 20.207], [0.346, 9.285, 19.535], [3.306, 7.348, 23.809], [1.149, 1.951, 19.399], [1.947, 1.624, 17.599], [4.794, 0.121, 20.165], [1.988, 0.14, 19.861], [6.153, 9.087, 21.795], [6.112, 7.341, 23.752], [4.839, 1.876, 15.696], [2.355, 3.449, 19.738], [6.108, 3.844, 23.75], [2.154, 5.596, 23.382], [4.884, 8.805, 18.361], [0.901, 2.089, 21.794], [6.56, 5.634, 17.009], [7.621, 3.256, 14.606], [6.152, 5.591, 21.794], [6.869, 7.254, 19.551], [0.902, 5.59, 21.796], [10.003, 3.656, 20.18], [2.537, 9.987, 15.994], [3.3, 0.347, 23.8], [8.874, 2.088, 21.986], [8.337, 3.289, 12.819], [0.863, 7.34, 23.757], [0.858, 0.345, 23.751], [9.693, 1.983, 18.139], [6.162, 5.46, 19.07], [3.832, 7.691, 15.662], [9.99, 0.34, 22.277], [7.79, 1.686, 15.741], [4.716, 3.305, 17.087], [0.382, 5.902, 12.718], [3.659, 2.314, 12.341], [8.84, 9.518, 15.317], [3.22, 9.042, 13.757], [1.916, 8.282, 18.826], [8.757, 7.184, 16.339], [4.808, 10.452, 14.686], [8.153, 1.619, 11.006], [4.308, 5.392, 15.997], [8.857, 5.387, 18.141], [9.158, 4.912, 11.639], [9.602, 8.557, 13.095], [5.211, 2.131, 19.004], [6.457, 8.29, 15.642], [1.325, 7.81, 16.537], [7.184, 0.733, 19.444]]}, "structure_after_r2SCAN": {"cell_angstrom": [10.5, 10.5, 29.0], "elements": "Si O O Si O O Si O O O O O O O O O O O Si Si O Si O O O O Si Si O O Si O O Si Si O Si O Si Si O O O O Si Si O O O O O O O Si Si O O O Si Si Si O O Si O O O Si O O O Si O Hf Hf O Hf O O O Hf O O Hf O O O O O O Hf Hf Hf O O O O Hf O Hf Hf O O Hf Hf O O Hf O Hf Hf O Hf O Hf O Hf O O O O O Hf O O Hf O O O Hf O O O O O O O O O O O Hf O Hf O O O Sr O Y O O O Sr Y O Y Sr Y O Sr O", "tags": "110110010111001001101111011001000100010100000111100100100011011010001010111222122112212221121211222211121221122221121111221122121121211221221112111111111111111111", "positions_angstrom": [[7.654, 8.563, 15.858], [3.435, 6.572, 9.803], [6.627, 9.704, 5.335], [1.784, 1.036, 15.858], [7.832, 6.905, 12.172], [6.718, 4.893, 7.528], [4.509, 2.993, 8.242], [5.903, 2.871, 9.065], [7.6, 8.615, 7.626], [2.274, 0.159, 12.469], [5.744, 8.772, 11.795], [6.857, 10.116, 9.81], [5.556, 5.339, 5.191], [1.045, 4.351, 5.852], [4.247, 9.881, 9.844], [8.348, 3.036, 8.192], [1.243, 9.675, 5.466], [7.553, 4.627, 10.099], [3.697, 5.985, 11.329], [0.204, 8.68, 6.242], [5.567, 0.982, 11.61], [7.921, 5.781, 16.551], [6.926, 9.202, 17.21], [1.118, 9.59, 10.307], [4.457, 6.346, 7.311], [4.925, 0.664, 17.082], [5.542, 10.104, 10.843], [7.862, 9.688, 6.411], [9.864, 2.401, 6.155], [3.238, 4.524, 11.64], [4.021, 10.445, 8.351], [7.293, 3.114, 5.743], [2.915, 6.08, 5.218], [0.414, 2.306, 9.527], [3.371, 5.82, 8.374], [4.822, 3.277, 6.662], [7.117, 3.914, 8.772], [9.116, 8.982, 9.788], [1.555, 5.878, 6.108], [6.457, 7.289, 11.43], [3.652, 4.265, 8.791], [3.831, 10.454, 5.231], [1.917, 5.953, 7.689], [3.85, 1.557, 8.441], [6.113, 4.17, 6.19], [1.086, 0.336, 11.418], [6.853, 7.495, 9.842], [2.878, 7.004, 12.376], [0.25, 1.186, 15.26], [1.891, 1.73, 6.084], [5.171, 9.845, 7.37], [9.961, 3.198, 10.428], [8.015, 0.734, 6.9], [0.844, 2.901, 6.588], [1.592, 6.428, 13.333], [9.223, 9.119, 5.733], [2.683, 10.059, 7.516], [0.941, 3.118, 8.202], [10.455, 9.736, 9.199], [7.593, 8.769, 9.226], [2.395, 0.167, 6.029], [1.563, 1.689, 10.54], [2.192, 5.591, 14.59], [8.362, 2.306, 6.721], [10.174, 0.862, 9.001], [4.749, 7.971, 5.312], [0.517, 7.113, 5.85], [4.431, 6.442, 5.697], [8.376, 4.77, 15.397], [0.293, 8.938, 7.849], [10.075, 0.355, 11.957], [5.069, 9.499, 5.77], [5.396, 3.534, 14.34], [8.096, 2.153, 19.376], [9.144, 0.741, 16.214], [3.102, 9.103, 21.679], [4.219, 7.355, 21.968], [5.584, 0.352, 23.44], [3.43, 7.273, 20.01], [3.1, 5.608, 21.679], [4.217, 0.354, 21.965], [9.582, 7.46, 19.837], [3.98, 5.772, 17.858], [6.883, 9.097, 23.068], [3.102, 2.106, 21.677], [9.716, 9.778, 17.461], [8.352, 5.601, 21.679], [5.628, 2.098, 21.481], [8.027, 0.348, 23.49], [4.345, 4.18, 19.813], [9.962, 5.571, 19.281], [1.634, 9.102, 23.072], [2.731, 5.393, 19.348], [2.778, 3.855, 23.491], [1.133, 7.937, 13.882], [5.289, 6.213, 11.653], [8.027, 3.846, 23.489], [4.217, 3.856, 21.965], [8.032, 7.349, 23.496], [6.879, 2.097, 23.066], [6.055, 9.253, 19.144], [1.039, 5.809, 18.232], [6.704, 3.516, 18.938], [1.631, 2.104, 23.067], [4.902, 9.2, 16.114], [0.335, 3.854, 23.441], [8.354, 9.097, 21.679], [2.94, 9.158, 19.438], [2.84, 1.968, 14.992], [9.471, 7.349, 21.971], [9.467, 3.849, 21.966], [0.382, 9.092, 21.488], [6.882, 5.598, 23.068], [9.5, 0.586, 19.91], [-0.146, 9.304, 19.234], [2.783, 7.356, 23.498], [0.737, 1.98, 19.12], [1.704, 1.607, 17.392], [4.339, 0.133, 19.87], [1.506, 0.163, 19.637], [5.63, 9.095, 21.484], [5.59, 7.349, 23.442], [4.77, 1.848, 15.521], [1.779, 3.587, 19.493], [5.585, 3.852, 23.44], [1.631, 5.604, 23.071], [4.404, 8.808, 18.096], [0.378, 2.098, 21.483], [6.302, 5.698, 16.741], [7.372, 3.39, 14.447], [5.63, 5.599, 21.483], [6.393, 7.273, 19.312], [0.38, 5.598, 21.486], [9.533, 3.658, 19.889], [2.271, 9.981, 15.728], [2.778, 0.355, 23.49], [8.351, 2.096, 21.676], [8.168, 3.334, 12.719], [0.34, 7.348, 23.446], [0.336, 0.354, 23.441], [9.373, 2.043, 17.821], [5.839, 5.434, 18.802], [3.742, 7.708, 15.446], [9.468, 0.348, 21.966], [7.42, 1.737, 15.482], [4.54, 3.298, 16.897], [0.322, 5.916, 12.494], [3.563, 2.35, 12.293], [8.599, 9.597, 15.044], [3.093, 9.073, 13.662], [1.42, 8.4, 18.476], [8.558, 7.237, 16.165], [4.693, 10.449, 14.541], [8.091, 1.618, 10.992], [4.158, 5.312, 15.7], [8.462, 5.446, 18.033], [9.101, 4.927, 11.572], [9.502, 8.6, 12.888], [4.868, 2.116, 18.791], [6.337, 8.196, 15.039], [1.292, 7.62, 16.279], [6.814, 0.682, 19.166]]}, "run_times": ["melt and quench of 2 cells with the learned potential PET-MAD, 64 runs (162 atoms): 1,998 to 7,492 s each on 4 vCPUs (AMD EPYC, Intel Xeon).", "r²SCAN relaxation, 128 runs (162 atoms): 122 to 1,138 s each on 16 vCPUs (AMD EPYC, Intel Xeon).", "HSE06 single point, 4 runs (162 atoms): 464 to 1,174 s each on 16 vCPUs (AMD EPYC, Intel Xeon)."]}